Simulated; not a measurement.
{"formula": "Sr3In2O6", "space_group": "I4/mmm", "property": "dielectric response", "method": {"name": "r²SCAN perturbation theory, at 0 K", "program": "dft", "known_error": "In our tests against measurements, in r²SCAN, electronic permittivities of main-group and closed-shell compounds were typically 4% too high (65 crystals)."}, "notes": ["In our tests on crystals that have gaps under 1.5 eV and no Pb or Bi, the electronic permittivity was up to 40% off.", "The indices and the reflectance, at normal incidence, hold well below the gap and above the vibrations, and the polarisability is by Clausius and Mossotti's relation. A single permittivity is a mean over directions, and the single index and the reflectance follow from the mean electronic permittivity. The principal indices are listed lowest first, and the birefringence is their spread.", "Tensors have x along a and y in the plane of a and b, and a Born tensor is that of the atom at its site's listed position, with a row for each direction of the field. An element's sites are numbered in the structure's order.", "The listed frequencies are harmonic, at Γ and transverse, with each degenerate set given once, and a negative one is imaginary. Stability away from Γ wasn't calculated.", "The remaining notes are on the crystal's structure and ground state.", "The gap of an oxide of Zn, Cd, In or tetravalent Sn in r²SCAN is often half the real one."], "values": {"static_permittivity": null, "electronic_permittivity": 3.91, "ionic_permittivity": null, "refractive_index": 1.98, "principal_refractive_indices": [1.929, 2.0, 2.0], "birefringence": 0.071, "reflectance_below_the_gap": 0.108, "electronic_polarisability_Å3_per_formula_unit": 20.3, "static_permittivity_tensor": null, "electronic_permittivity_tensor": [[4.0, 0, 0], [0, 4.0, 0], [0, 0, 3.72]], "born_charges_e": [{"site": "Sr1", "mean": 2.46, "tensor": [[2.21, 0, 0], [0, 2.21, 0], [0, 0, 2.95]]}, {"site": "Sr2", "mean": 2.42, "tensor": [[2.28, 0, 0], [0, 2.28, 0], [0, 0, 2.71]]}, {"site": "In", "mean": 3.02, "tensor": [[3.43, 0, 0], [0, 3.43, 0], [0, 0, 2.19]]}, {"site": "O1", "mean": -2.2, "tensor": [[-1.92, 0, 0], [0, -1.92, 0], [0, 0, -2.77]]}, {"site": "O2", "mean": -2.23, "tensor": [[-2.94, 0, 0], [0, -1.95, 0], [0, 0, -1.8]]}], "infrared_active_frequencies_cm-1": [-50, 109, 139, 158, 179, 242, 275, 612, 621], "permittivity_that_each_adds": null, "other_optical_frequencies_cm-1": [19, 91, 113, 131, 183, 187, 217, 253, 377, 608, 618], "highest_polar_longitudinal_frequency_cm-1": 679}, "structure": {"cell": {"a": 4.12, "c": 20.378}, "sites": [["Sr", "2a", 0, 0, 0], ["Sr", "4e", 0, 0, 0.1828], ["In", "4e", 0, 0, 0.3997], ["O", "4e", 0, 0, 0.2984], ["O", "8g", 0, 0.5, 0.0806]], "relaxed_in": "r²SCAN", "starting_structure": "a calculated one from the Open Quantum Materials Database"}, "ground_state": {"method": "r²SCAN", "program": "dft", "energy_above_hull_meV_per_atom": 81, "magnetic_order": "none"}, "notes_on_the_results": {"notes": ["The static permittivity is too unsure to count as a result. A vibration at Γ is imaginary, at 50i cm⁻¹, so in r²SCAN the crystal would distort, unless zero-point motion or heat holds it. The ions' response holds only at a minimum. Moving the atoms along the vibration at 50i cm⁻¹ would lower the space group to Imm2 or Fmm2, or further, depending on how its components are combined. From the electrons and the real vibrations alone, the static permittivity would be 9.81 in the plane of a and b and 15.1 along c, with a mean of 11.6.", "The lowest optical vibration's kinetic energy is 57% O and 41% Sr, and the highest one's 94% O.", "By site, the lowest vibration's kinetic energy is 56% O1 and 39% Sr2.", "The structure's symmetry forbids piezoelectricity."]}, "run_times": {"this_property": ["r²SCAN DFPT Γ-point phonons, permittivity and Born charges with their ground state (11 atoms, 100 k-points, further k-points of its own for the field's response): 49 s on 4 vCPUs (AMD EPYC 9R45)."]}}